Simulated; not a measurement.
{"material": "amorphous Sn₇₇In₁₁Ga₆Zn₆ oxide", "family": "amorphous oxide semiconductors", "design": {"base": "Sn", "second": "Ga", "second_percent": 6, "third": "In", "third_percent": 11, "fourth": "Zn", "fourth_percent": 6}, "nominal_atomic_percent": {"Ga": 2.1, "In": 3.85, "O": 64.97, "Sn": 26.97, "Zn": 2.1}, "method": "One cell of this glass, which learned potentials quenched from the melt and DFT then relaxed. One cell's values scatter about the glass's. Springs kept the hot anions from pairing. So fast a quench leaves more disorder than a real glass has, and the composition may really crystallise or unmix. VASP then calculated the cells in r²SCAN+rVV10 at one k-point, without spin. A cell counts as relaxed if no force is over 0.15 eV/Å. A learned potential proposes how the ions follow a strain or a field, and directions in which it slides are pinned. That can leave one cell's modulus a fifth too high. The moduli are Voigt's averages, an upper bound. Neighbours are counted within 1.32 times the cation's usual distance to its three nearest anions, and their means are over the cations. The mean bond length averages each kind of bond's median. The formation energy is from the elements' crystals and molecules, whose runs had their own cutoff and k-meshes, with no correction. The electrons' responses are plain r²SCAN's. ε∞ is from our DFT code, by perturbation theory on a 3×3×3 mesh, with the cells as VASP had relaxed them. The ions' part of κ is VASP's, with Born charges from a finite field at one k-point. The spectrum is VASP's, of independent electrons on a 3×3×3 mesh, with the empty bands raised by HSE06's shift. Tauc's line is fitted where α is 30,000 to 200,000 per cm, and no gap is given where it ends well below the cells' lowest transitions. The index is at 633 nm, from our DFT code's ε∞, with that spectrum's dispersion.", "check_against_measurements": {"summary": "Against measurements on dense films and bulk glasses of oxides and oxynitrides, this method's mean error, and its root-mean-square error in a change, were: density 1% low and 5% (45 cases); Young's modulus 18% low and 21% (29 cases); index 1% high and 3% (34 cases); dielectric constant κ 3% low and 37% (76 cases); Tauc gap 13% low and 23% (31 cases, and 1 with no value). Over amorphous materials of all sorts, they were 1% high and 2% for 50 bond lengths, and 1% high and 13% for 53 coordination numbers. No formation energy or thermal conductivity was compared. Those cases had ε∞ from VASP's finite field at one k-point, so the index and κ with our DFT code's ε∞ haven't been compared with measurements.", "properties": {"density": {"bar": "met", "least_change_taken_as_resolved": "12%"}, "Young's modulus": {"bar": "missed, with an error in a change of 21% (23% among films), against a bar of 11% and 64% for predicting no change", "least_change_taken_as_resolved": "26%"}, "refractive index": {"bar": "missed, with an error in a change of 4.1% among films, against a bar of 3.5% and 19% for predicting no change", "least_change_taken_as_resolved": "7%"}, "dielectric constant κ": {"bar": "missed, with an error in a change of 37% (45% among films), against a bar of 15% and 90% for predicting no change", "least_change_taken_as_resolved": "57%"}, "mean bond length": {"bar": "missed, with an error in a change of 2.7% among films, against a bar of 2% and 22% for predicting no change", "least_change_taken_as_resolved": "4%"}, "mean coordination number": {"bar": "missed, with an error in a change of 13% (15% among films), against a bar of 10% and 69% for predicting no change", "least_change_taken_as_resolved": "17%"}}}, "atoms_in_the_cell": {"Ga": 2, "In": 4, "O": 65, "Sn": 27, "Zn": 2}, "density_g_per_cm3": 6.589, "mean_coordination": 5.771, "mean_bond_length_angstrom": 2.072, "formation_energy_ev_per_atom": -1.756, "static_dielectric_constant": 16.299, "refractive_index": 2.153, "electronic_dielectric_constant": 4.372, "hse06_gap_between_levels_at_gamma_ev": 2.181, "failures": ["It gave no elastic constants. They came out unstable, which this method's noise can cause."], "structure_from_the_learned_potential": {"cubic_cell_side_angstrom": 10.795, "positions_angstrom": {"Ga": [[10.231, 7.832, 7.442], [6.614, 0.176, 8.423]], "In": [[5.147, 7.982, 7.586], [8.068, 10.44, 1.194], [0.48, 4.979, 4.005], [10.742, 3.069, 7.377]], "O": [[1.837, 6.574, 4.678], [5.197, 1.166, 4.428], [6.63, 9.946, 2.824], [4.032, 8.555, 9.468], [7.291, 0.934, 9.997], [1.733, 5.307, 2.277], [7.46, 0.986, 7.012], [7.72, 4.258, 9.921], [9.753, 0.95, 0.385], [10.275, 6.844, 3.181], [2.945, 1.44, 6.224], [10.041, 3.487, 10.768], [1.604, 0.453, 0.585], [3.48, 1.304, 2.378], [3.779, 8.258, 4.107], [8.738, 6.795, 0.395], [1.267, 9.052, 10.13], [10.152, 1.368, 8.656], [0.094, 4.884, 8.506], [6.193, 6.692, 8.875], [10.451, 3.254, 2.826], [0.899, 4.426, 6.023], [10.622, 1.577, 5.915], [2.179, 3.345, 8.164], [9.249, 4.618, 4.678], [6.853, 9.156, 8.253], [2.08, 0.413, 8.658], [9.114, 6.905, 8.602], [8.732, 10.256, 4.949], [5.82, 5.969, 0.403], [7.803, 7.608, 3.956], [3.819, 9.617, 1.1], [7.604, 2.426, 4.899], [3.745, 6.072, 6.891], [4.185, 1.225, 10.086], [0.442, 9.272, 5.19], [8.664, 3.217, 7.826], [4.899, 0.497, 7.696], [0.468, 6.305, 0.078], [3.298, 6.805, 0.941], [6.606, 5.089, 4.157], [5.921, 7.202, 5.717], [5.991, 9.816, 5.44], [7.735, 4.36, 1.855], [3.51, 9.099, 6.739], [5.446, 7.266, 2.427], [5.075, 3.344, 2.188], [4.915, 3.402, 5.684], [2.643, 10.498, 4.419], [10.123, 9.613, 7.832], [4.112, 4.101, 10.499], [0.715, 0.749, 2.96], [9.573, 9.272, 2.255], [1.922, 3.155, 0.625], [4.136, 5.275, 3.67], [5.484, 3.199, 8.283], [9.452, 7.313, 5.886], [8.034, 1.375, 2.594], [1.273, 7.377, 7.34], [2.662, 5.904, 9.277], [9.243, 9.32, 10.418], [6.629, 8.912, 0.234], [1.512, 8.442, 2.32], [2.183, 3.02, 4.083], [6.885, 5.012, 6.672]], "Sn": [[2.214, 5.168, 0.292], [8.691, 2.357, 9.75], [2.294, 10.33, 2.358], [1.929, 5.283, 7.488], [2.877, 6.833, 2.946], [4.94, 7.904, 0.512], [2.119, 8.324, 5.538], [7.157, 0.501, 4.254], [10.743, 10.496, 9.586], [3.845, 2.443, 0.806], [9.589, 5.35, 9.985], [9.623, 8.586, 4.184], [5.827, 4.81, 9.525], [8.492, 3.282, 3.283], [4.256, 10.765, 5.782], [6.955, 2.975, 6.756], [8.006, 6.059, 5.291], [3.02, 10.28, 10.132], [1.38, 1.332, 4.796], [0.334, 2.077, 1.351], [3.51, 1.927, 8.169], [5.031, 5.38, 5.531], [4.129, 2.791, 3.903], [6.006, 5.235, 2.258], [7.815, 8.005, 9.686], [5.936, 8.411, 3.984], [10.435, 7.68, 1.358]], "Zn": [[9.375, 0.207, 6.645], [2.116, 7.695, 9.174]]}}, "structure_relaxed_by_dft": {"cubic_cell_side_angstrom": 10.783, "positions_angstrom": {"Ga": [[10.226, 7.83, 7.442], [6.61, 0.161, 8.42]], "In": [[5.16, 7.978, 7.572], [8.045, 10.446, 1.202], [0.463, 4.977, 3.995], [10.742, 3.06, 7.379]], "O": [[1.816, 6.572, 4.664], [5.185, 1.168, 4.426], [6.602, 9.947, 2.82], [4.064, 8.556, 9.45], [7.289, 0.909, 10.001], [1.73, 5.28, 2.269], [7.466, 0.988, 7.018], [7.699, 4.231, 9.921], [9.721, 0.945, 0.4], [10.258, 6.846, 3.148], [2.942, 1.453, 6.206], [10.027, 3.479, 10.777], [1.573, 0.447, 0.552], [3.476, 1.288, 2.362], [3.772, 8.247, 4.086], [8.696, 6.767, 0.403], [1.306, 9.035, 10.102], [10.165, 1.371, 8.671], [0.1, 4.869, 8.512], [6.2, 6.68, 8.849], [10.421, 3.245, 2.834], [0.903, 4.412, 6.009], [10.599, 1.573, 5.914], [2.19, 3.343, 8.17], [9.227, 4.628, 4.678], [6.885, 9.132, 8.234], [2.105, 0.413, 8.628], [9.111, 6.887, 8.596], [8.717, 10.248, 4.944], [5.814, 5.972, 0.395], [7.791, 7.601, 3.957], [3.821, 9.609, 1.099], [7.587, 2.424, 4.905], [3.735, 6.072, 6.877], [4.197, 1.226, 10.08], [0.438, 9.275, 5.194], [8.665, 3.22, 7.824], [4.897, 0.483, 7.685], [0.449, 6.304, 0.081], [3.301, 6.795, 0.94], [6.597, 5.082, 4.154], [5.916, 7.198, 5.711], [5.987, 9.807, 5.446], [7.712, 4.349, 1.847], [3.509, 9.082, 6.73], [5.471, 7.267, 2.418], [5.065, 3.341, 2.199], [4.888, 3.404, 5.683], [2.637, 10.476, 4.411], [10.12, 9.611, 7.85], [4.122, 4.097, 10.495], [0.709, 0.749, 2.946], [9.541, 9.286, 2.265], [1.921, 3.146, 0.623], [4.125, 5.287, 3.657], [5.475, 3.188, 8.27], [9.444, 7.306, 5.883], [8.003, 1.39, 2.591], [1.278, 7.364, 7.322], [2.672, 5.889, 9.264], [9.301, 9.253, 10.445], [6.632, 8.923, 0.227], [1.496, 8.442, 2.293], [2.157, 3.006, 4.053], [6.875, 5.009, 6.674]], "Sn": [[2.194, 5.17, 0.284], [8.683, 2.345, 9.741], [2.286, 10.317, 2.342], [1.925, 5.271, 7.479], [2.85, 6.827, 2.931], [4.943, 7.904, 0.517], [2.116, 8.316, 5.528], [7.144, 0.505, 4.256], [10.762, 10.489, 9.602], [3.845, 2.446, 0.807], [9.573, 5.334, 9.982], [9.611, 8.576, 4.177], [5.817, 4.808, 9.509], [8.465, 3.289, 3.29], [4.245, 10.748, 5.775], [6.958, 2.976, 6.761], [7.986, 6.065, 5.298], [3.037, 10.27, 10.109], [1.364, 1.319, 4.791], [0.322, 2.083, 1.352], [3.522, 1.929, 8.154], [5.016, 5.378, 5.52], [4.106, 2.783, 3.907], [5.989, 5.237, 2.254], [7.818, 7.987, 9.684], [5.929, 8.41, 3.981], [10.388, 7.707, 1.325]], "Zn": [[9.372, 0.193, 6.646], [2.153, 7.691, 9.123]]}}, "run_times": ["r²SCAN response to a field in our DFT code, 4 runs (100 atoms): 28 to 37 s each on one H100."]}